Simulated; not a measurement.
{"formula": "K3PaSn2Te6", "space_group": "C2/m", "property": "band gap", "method": {"name": "HSE06, without phonons or spin–orbit coupling, but for the values that name the coupling", "program": "dft", "known_error": "In our three tests on gaps that end in an empty f level, HSE06 without spin–orbit coupling lay 0 to 1.1 eV above the measured optical gap."}, "notes": ["The change that spin–orbit coupling makes to the gap is from HSE06 made self-consistent with it.", "Coordinates of k are in the reciprocal axes of the conventional cell.", "The remaining notes are on the crystal's structure and ground state.", "Few compounds of Pa have been made, so a missing competing phase is likelier than usual."], "values": {"band_gap_eV": 1.57, "gap_type": "indirect", "valence_top_at": "Γ", "conduction_bottom_at": "zone-boundary point k = (0, 1, 0.5)", "least_direct_gap_eV": 1.63, "least_direct_gap_at": "zone-boundary point k = (0, 0, 0.5)", "band_gap_with_spin_orbit_eV": 1.42, "least_direct_gap_with_spin_orbit_eV": 1.47}, "structure": {"cell": {"a": 7.943, "b": 13.75, "c": 8.351, "beta": 108.44}, "sites": [["K", "2a", 0, 0, 0], ["K", "4g", 0, 0.3265, 0], ["Pa", "2d", 0, 0.5, 0.5], ["Sn", "4h", 0, 0.1653, 0.5], ["Te", "4i", 0.2532, 0, 0.711], ["Te", "8j", 0.2283, 0.3409, 0.7086]], "relaxed_in": "r²SCAN+rVV10", "starting_structure": "a calculated one from the Alexandria database"}, "ground_state": {"method": "r²SCAN+rVV10", "program": "dft", "energy_above_hull_meV_per_atom": 0, "band_gap_eV": 0.93, "band_gap_with_spin_orbit_eV": 0.76, "magnetic_order": "none"}, "run_times": {"this_property": ["HSE06 single point with band energies (12 atoms, 36 k-points, bands at 4 k-points): 99 s on 32 vCPUs (AMD EPYC).", "HSE06 single point with band energies (12 atoms, 12 k-points, bands at 2 k-points): 63 s on 16 vCPUs (Intel Xeon).", "HSE06+SOC single point with band energies (12 atoms, 12 k-points, bands at 2 k-points): 5.4 min on 32 vCPUs (Intel Xeon).", "Together these used 4.0 vCPU-hours."]}}